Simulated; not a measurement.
{"formula": "Ba2Ga7Al", "space_group": "P-4m2", "property": "electric field gradients and quadrupole couplings", "method": {"name": "r²SCAN", "program": "dft", "known_error": "In our tests on 74 crystals, 83 quadrupole couplings of various elements lay typically 10% from the measured ones, and within 25% four times in five, though small ones can be far off."}, "notes": ["The gradients are for atoms at rest. Vzz is the tensor's principal value of largest size. A coupling is the size of eQVzz/h, for the isotope's tabulated quadrupole moment Q (Stone, IAEA, INDC(NDS)-0833, 2021). A site's number counts its element's sites in the structure's order."], "caution": "Some of these results are doubtful; see the notes after them.", "structure": {"cell": {"a": 4.537, "c": 10.867}, "sites": [["Ba", "2g", 0, 0.5, 0.2476], ["Ga", "1a", 0, 0, 0], ["Ga", "1b", 0.5, 0.5, 0], ["Ga", "1c", 0.5, 0.5, 0.5], ["Ga", "2g", 0, 0.5, 0.6307], ["Ga", "2g", 0, 0.5, 0.8712], ["Al", "1d", 0, 0, 0.5]], "relaxed_in": "r²SCAN", "starting_structure": "a calculated one from the Alexandria database"}, "values": {"sites": {"Ba": {"Vzz_1e21_V_per_m2": 4.26, "asymmetry": 0.17, "isotope": "137Ba", "quadrupole_coupling_size_MHz": 24.3, "highest_NQR_line_MHz": 12.2}, "Ga1": {"Vzz_1e21_V_per_m2": -6.58, "asymmetry": 0.0, "isotope": "69Ga", "quadrupole_coupling_size_MHz": 27.2, "highest_NQR_line_MHz": 13.6}, "Ga2": {"Vzz_1e21_V_per_m2": -6.43, "asymmetry": 0.0, "isotope": "69Ga", "quadrupole_coupling_size_MHz": 26.6, "highest_NQR_line_MHz": 13.3}, "Ga3": {"Vzz_1e21_V_per_m2": -5.85, "asymmetry": 0.0, "isotope": "69Ga", "quadrupole_coupling_size_MHz": 24.2, "highest_NQR_line_MHz": 12.1}, "Ga4": {"Vzz_1e21_V_per_m2": 2.45, "asymmetry": 0.87, "isotope": "69Ga", "quadrupole_coupling_size_MHz": 10.1, "highest_NQR_line_MHz": 5.68}, "Ga5": {"Vzz_1e21_V_per_m2": -0.51, "asymmetry": 0.34, "isotope": "69Ga", "quadrupole_coupling_size_MHz": 2.1, "highest_NQR_line_MHz": 1.07}, "Al": {"Vzz_1e21_V_per_m2": -2.08, "asymmetry": 0.0, "Vzz_axis": "along c", "isotope": "27Al", "quadrupole_coupling_size_MHz": 7.38, "highest_NQR_line_MHz": 2.21}}}, "ground_state": {"method": "r²SCAN", "program": "dft", "energy_above_hull_meV_per_atom": 4, "magnetic_order": "none"}, "notes_on_the_results": {"notes": ["By Löwdin's projections, Al's p orbital along the axis of Vzz holds 0.72 electrons, and the two across it 0.59 each on average. These counts move charge from anions to cations, so they compare only between sites with like neighbours, and to about 0.03 electron. In our tests an imbalance of under 0.2 electron followed the gradient poorly.", "At Ba, Ga1, Ga2, Ga3, Ga4 and Ga5, a coarser mesh of k-points may change the gradient by up to a quarter, or by 0.04 × 10²¹ V/m² where it is small.", "Where the asymmetry is near 1, Vzz's sign and axis say little."]}, "run_times": {"this_property": ["r²SCAN single point with electric field gradients (10 atoms, 1,690 k-points): 20 s on 16 vCPUs (AMD EPYC).", "r²SCAN single point with electric field gradients (10 atoms, 784 k-points): 51 s on 4 vCPUs (AMD EPYC).", "r²SCAN single point (10 atoms, 384 k-points): 35 s on 4 vCPUs (AMD EPYC).", "Together these used 11 vCPU-minutes."]}}